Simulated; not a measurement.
{"material": "amorphous Si₅₃Ge₃₀Al₁₇ oxide", "family": "silicate glasses and oxynitrides", "design": {"base": "Si", "second": "Ge", "second_percent": 30, "third": "Al", "third_percent": 17, "fourth": null, "fourth_percent": 0, "nitrogen": 0}, "nominal_atomic_percent": {"Al": 5.83, "Ge": 10.29, "O": 65.69, "Si": 18.18}, "method": "One cell of this glass, which learned potentials quenched from the melt and DFT then relaxed. One cell's values scatter about the glass's. Springs kept the hot anions from pairing. So fast a quench leaves more disorder than a real glass has, and the composition may really crystallise or unmix. VASP then calculated the cells in r²SCAN+rVV10 at one k-point, without spin. A cell counts as relaxed if no force is over 0.15 eV/Å. A learned potential proposes how the ions follow a strain or a field, and directions in which it slides are pinned. That can leave one cell's modulus a fifth too high. The moduli are Voigt's averages, an upper bound. Neighbours are counted within 1.32 times the cation's usual distance to its three nearest anions, and their means are over the cations. The mean bond length averages each kind of bond's median. The formation energy is from the elements' crystals and molecules, whose runs had their own cutoff and k-meshes, with no correction. The electrons' responses are plain r²SCAN's. The spectrum is of independent electrons on a finer mesh, with the empty bands raised by HSE06's shift. Tauc's line is fitted where α is 30,000 to 200,000 per cm, and no gap is given where it ends well below the cells' lowest transitions. The index is at 633 nm, from ε∞ in a finite field, with that spectrum's dispersion.", "check_against_measurements": {"summary": "Against measurements on dense films and bulk glasses of oxides and oxynitrides, this method's mean error, and its root-mean-square error in a change, were: density 1% low and 5% (45 cases); Young's modulus 18% low and 21% (29 cases); index 1% high and 3% (34 cases); dielectric constant κ 3% low and 37% (76 cases); Tauc gap 13% low and 23% (31 cases, and 1 with no value). Over amorphous materials of all sorts, they were 1% high and 2% for 50 bond lengths, and 1% high and 13% for 53 coordination numbers. No formation energy or thermal conductivity was compared.", "properties": {"density": {"bar": "met", "least_change_taken_as_resolved": "12%"}, "Young's modulus": {"bar": "missed, with an error in a change of 21% (23% among films), against a bar of 11% and 64% for predicting no change", "least_change_taken_as_resolved": "26%"}, "refractive index": {"bar": "missed, with an error in a change of 4.1% among films, against a bar of 3.5% and 19% for predicting no change", "least_change_taken_as_resolved": "7%"}, "dielectric constant κ": {"bar": "missed, with an error in a change of 37% (45% among films), against a bar of 15% and 90% for predicting no change", "least_change_taken_as_resolved": "57%"}, "Tauc gap": {"bar": "missed, with an error in a change of 23%, against a bar of 9% and 39% for predicting no change", "least_change_taken_as_resolved": "26%"}, "mean bond length": {"bar": "missed, with an error in a change of 2.7% among films, against a bar of 2% and 22% for predicting no change", "least_change_taken_as_resolved": "4%"}, "mean coordination number": {"bar": "missed, with an error in a change of 13% (15% among films), against a bar of 10% and 69% for predicting no change", "least_change_taken_as_resolved": "17%"}}}, "atoms_in_the_cell": {"Al": 6, "Ge": 11, "O": 67, "Si": 18}, "density_g_per_cm3": 2.728, "youngs_modulus_gpa": 67.631, "mean_coordination": 4.029, "mean_bond_length_angstrom": 1.68, "formation_energy_ev_per_atom": -2.585, "bulk_modulus_gpa": 41.839, "shear_modulus_gpa": 27.479, "failures": [], "structure_from_the_learned_potential": {"cubic_cell_side_angstrom": 11.558, "positions_angstrom": {"Al": [[2.542, 10.234, 8.278], [9.678, 0.546, 10.768], [2.25, 5.06, 0.004], [8.03, 11.17, 1.692], [10.774, 5.602, 0.557], [7.687, 2.231, 1.244]], "Ge": [[3.849, 8.586, 10.522], [0.403, 3.423, 2.344], [5.98, 6.085, 10.498], [3.311, 0.341, 5.587], [5.357, 9.282, 5.188], [7.188, 5.218, 1.958], [8.851, 5.634, 9.308], [10.895, 10.991, 5.111], [0.468, 9.905, 10.771], [7.161, 10.477, 10.518], [6.678, 1.198, 7.06]], "O": [[0.045, 5.454, 6.181], [11.314, 7.93, 6.7], [7.104, 1.787, 9.061], [4.442, 7.954, 4.547], [11.477, 8.37, 10.042], [8.025, 3.706, 2.026], [3.647, 9.644, 0.317], [2.042, 0.652, 4.445], [4.413, 10.729, 4.828], [3.598, 3.683, 7.779], [5.863, 11.392, 7.743], [5.964, 2.769, 7.031], [2.218, 11.13, 2.046], [0.635, 10.239, 5.959], [6.989, 9.195, 4.588], [9.375, 10.191, 5.421], [8.612, 11.089, 9.854], [0.263, 3.878, 4.023], [8.696, 1.917, 4.435], [4.044, 3.905, 2.954], [4.7, 4.447, 5.476], [2.532, 7.52, 10.095], [8.734, 10.363, 2.967], [6.37, 5.325, 0.438], [1.107, 9.173, 0.683], [6.56, 2.45, 11.537], [2.637, 4.058, 10.25], [10.0, 3.556, 5.948], [2.836, 6.165, 3.513], [11.434, 11.178, 3.455], [10.867, 3.932, 1.136], [6.674, 9.338, 9.274], [9.776, 5.531, 4.18], [6.109, 5.372, 3.348], [2.948, 11.515, 7.212], [7.107, 0.989, 2.557], [10.764, 6.635, 1.966], [0.854, 1.764, 2.291], [5.805, 0.092, 10.532], [1.828, 4.345, 1.698], [10.739, 1.008, 5.877], [9.686, 6.307, 7.935], [8.225, 6.562, 2.194], [5.005, 4.998, 9.56], [1.751, 8.049, 4.929], [7.343, 6.472, 9.487], [8.467, 4.032, 8.685], [9.759, 1.954, 9.716], [11.011, 11.168, 11.268], [4.598, 2.344, 9.778], [9.665, 5.637, 10.806], [3.559, 5.775, 0.93], [6.751, 0.619, 5.371], [8.533, 1.775, 7.174], [5.48, 8.943, 6.9], [4.144, 9.674, 9.054], [2.149, 8.782, 7.437], [0.683, 6.295, 8.603], [8.811, 0.942, 0.74], [7.292, 10.041, 0.614], [6.19, 2.834, 4.067], [2.821, 8.627, 2.602], [0.792, 6.04, 11.226], [1.675, 10.54, 9.717], [9.397, 8.052, 3.948], [3.922, 1.972, 5.665], [5.233, 7.627, 10.812]], "Si": [[2.445, 9.652, 1.435], [9.59, 6.717, 3.061], [0.953, 7.132, 9.952], [8.562, 9.411, 4.22], [2.964, 7.731, 3.924], [5.957, 1.674, 10.295], [3.945, 3.785, 9.371], [3.177, 5.121, 2.35], [5.275, 4.153, 3.99], [4.477, 3.213, 6.516], [9.536, 2.047, 5.801], [8.588, 2.464, 8.796], [1.263, 0.397, 3.06], [5.603, 9.853, 8.207], [10.806, 4.646, 5.039], [11.187, 6.475, 7.373], [7.146, 1.561, 4.1], [1.093, 8.713, 6.252]]}}, "structure_relaxed_by_dft": {"cubic_cell_side_angstrom": 11.56, "positions_angstrom": {"Al": [[2.549, 10.227, 8.273], [9.679, 0.545, 10.775], [2.246, 5.062, 0.004], [8.024, 11.173, 1.702], [10.773, 5.608, 0.553], [7.694, 2.228, 1.249]], "Ge": [[3.844, 8.591, 10.524], [0.402, 3.428, 2.338], [5.974, 6.087, 10.507], [3.314, 0.344, 5.584], [5.361, 9.281, 5.188], [7.2, 5.224, 1.965], [8.845, 5.639, 9.308], [10.897, 10.994, 5.114], [0.469, 9.898, 10.777], [7.162, 10.471, 10.523], [6.67, 1.201, 7.079]], "O": [[0.052, 5.454, 6.179], [11.318, 7.931, 6.702], [7.1, 1.767, 9.04], [4.44, 7.949, 4.556], [11.466, 8.36, 10.055], [8.036, 3.707, 2.026], [3.654, 9.653, 0.319], [2.041, 0.661, 4.442], [4.412, 10.727, 4.822], [3.596, 3.69, 7.781], [5.835, 11.395, 7.748], [5.965, 2.781, 7.031], [2.216, 11.135, 2.042], [0.637, 10.244, 5.964], [6.995, 9.187, 4.586], [9.374, 10.197, 5.435], [8.612, 11.094, 9.858], [0.261, 3.88, 4.02], [8.691, 1.91, 4.442], [4.056, 3.915, 2.942], [4.697, 4.454, 5.471], [2.527, 7.517, 10.105], [8.737, 10.381, 2.982], [6.376, 5.325, 0.445], [1.113, 9.165, 0.688], [6.594, 2.441, 11.521], [2.632, 4.053, 10.26], [9.996, 3.565, 5.941], [2.831, 6.169, 3.508], [11.437, 11.177, 3.454], [10.863, 3.937, 1.13], [6.682, 9.334, 9.27], [9.778, 5.54, 4.181], [6.126, 5.379, 3.359], [2.95, 11.506, 7.208], [7.108, 0.992, 2.559], [10.783, 6.634, 1.968], [0.854, 1.768, 2.284], [5.8, 0.084, 10.535], [1.828, 4.347, 1.696], [10.748, 1.017, 5.868], [9.69, 6.294, 7.931], [8.239, 6.572, 2.191], [5.001, 4.996, 9.571], [1.746, 8.06, 4.918], [7.335, 6.477, 9.485], [8.444, 4.031, 8.709], [9.752, 1.953, 9.729], [11.018, 11.17, 11.265], [4.604, 2.345, 9.774], [9.66, 5.66, 10.809], [3.554, 5.789, 0.921], [6.74, 0.621, 5.385], [8.544, 1.788, 7.175], [5.484, 8.941, 6.9], [4.144, 9.665, 9.05], [2.156, 8.778, 7.431], [0.683, 6.294, 8.606], [8.815, 0.935, 0.749], [7.295, 10.039, 0.624], [6.186, 2.834, 4.062], [2.832, 8.634, 2.602], [0.785, 6.032, 11.227], [1.694, 10.503, 9.727], [9.416, 8.066, 3.943], [3.927, 1.974, 5.667], [5.231, 7.633, 10.817]], "Si": [[2.452, 9.657, 1.436], [9.605, 6.726, 3.061], [0.948, 7.127, 9.959], [8.569, 9.416, 4.228], [2.965, 7.734, 3.922], [5.957, 1.666, 10.292], [3.939, 3.784, 9.374], [3.18, 5.129, 2.344], [5.281, 4.159, 3.991], [4.477, 3.223, 6.516], [9.539, 2.053, 5.803], [8.587, 2.461, 8.798], [1.262, 0.4, 3.056], [5.603, 9.85, 8.209], [10.809, 4.651, 5.037], [11.193, 6.473, 7.373], [7.137, 1.558, 4.107], [1.095, 8.714, 6.248]]}}, "run_times": ["melt and quench on the learned potential PET-MAD-S 1.6 (with VASP's single points, to correct its pressure), 6 runs (99 to 102 atoms): 8,138 to 25,279 s each on 4 vCPUs (AMD EPYC).", "r²SCAN+rVV10 relaxation in VASP, 6 runs (99 to 102 atoms): 574 to 2,256 s each on 16 vCPUs (AMD EPYC).", "r²SCAN response to a field in VASP, 4 runs (99 to 102 atoms): 1,251 to 2,452 s each on 16 vCPUs (AMD EPYC, Intel Xeon).", "r²SCAN+rVV10 force constants in VASP, 4 runs (99 to 102 atoms): 910 to 1,318 s each on 16 vCPUs (AMD EPYC, Intel Xeon).", "r²SCAN+rVV10 elastic constants in VASP, 6 runs (99 to 102 atoms): 1,724 to 3,126 s each on 16 vCPUs (AMD EPYC, Intel Xeon).", "HSE06 levels in VASP, 4 runs (99 to 102 atoms): 169 to 245 s each on 16 vCPUs (AMD EPYC, Intel Xeon).", "r²SCAN optical spectrum in VASP, 4 runs (99 to 102 atoms): 414 to 782 s each on 16 vCPUs (AMD EPYC, Intel Xeon).", "r²SCAN response to a field in VASP (again, by damped steps, as the Born charges had missed their sum rule), 3 runs (99 to 102 atoms): 2,158 to 5,133 s each on 16 vCPUs (AMD EPYC)."]}